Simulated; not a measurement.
{"series": "HCOO*, on the clean faces of conductors", "what_changes": "the face", "about": "These values are gathered from the members' own records, and the series may have further members that aren't given here. A pair of members is compared in the methods that have both. The methods disagree on it if two put it in opposite orders, each by more than any stated margin, and it's otherwise too close to tell if one is within that margin. Signs are counted likewise. A percentage is null where the mean size is within the margin. Agreement between methods doesn't show that they're right.", "quantities": [{"quantity": "the energy of 2 H2O(g) + CH4(g) → HCOO* + 3.5 H2(g), in eV", "methods_and_checks": ["Plane-wave PAW DFT. rev-vdW-DF2 made the structures and vibrations, from starts that learned potentials proposed, and r²SCAN+rVV10, optB88-vdW and RPBE are single points on those structures. optB88-vdW is close kin to rev-vdW-DF2, so their agreement shows little, and RPBE has no dispersion, so it binds large fragments too weakly. A star marks what is adsorbed. Each fragment is alone in its cell on a clean face, where a film that grows is crowded and rough. Energies are electronic, with no zero-point energy unless they say so. Against 9 binding energies of H, O and small molecules on Ru, Rh and Ir, derived from measurements, the mean absolute error was 0.33 eV (29% of the mean size) in rev-vdW-DF2, 0.49 (43%) in r²SCAN+rVV10, 0.33 (29%) in optB88-vdW and 0.29 (25%) in RPBE. In rev-vdW-DF2, all of them were too strong. RPBE's error is mostly that of NH₃ and two alkanes, which it binds too weakly or not at all. In rev-vdW-DF2, 7 differences between them of over 0.2 eV (0.61 on average) were 25% off, and 100% had the right sign. So rev-vdW-DF2 missed our pass mark (0.2 eV and 25%, with differences under 50% off and 85% right in sign). Trends between faces are barely tested. No measured case had a halogen, a precursor or a large ligand, or was on Mo or a compound."], "members": [{"member": "Co(0001)", "rev-vdW-DF2": 1.01, "r²SCAN+rVV10": 1.16, "optB88-vdW": 0.85, "RPBE": 1.88}, {"member": "Cu(111)", "rev-vdW-DF2": 1.38, "r²SCAN+rVV10": 1.38, "optB88-vdW": 1.22, "RPBE": 2.17}, {"member": "Ir(100)", "rev-vdW-DF2": 0.96, "r²SCAN+rVV10": 1.04, "optB88-vdW": 0.84, "RPBE": 1.82}, {"member": "Ir(111)", "rev-vdW-DF2": 1.11, "r²SCAN+rVV10": 1.13, "optB88-vdW": 0.99, "RPBE": 2.03}, {"member": "Ir(211)", "rev-vdW-DF2": 0.42, "r²SCAN+rVV10": 0.46, "optB88-vdW": 0.32, "RPBE": 1.18}, {"member": "Mo(110)", "rev-vdW-DF2": -0.16, "r²SCAN+rVV10": -0.11, "optB88-vdW": -0.26, "RPBE": 0.98}, {"member": "Mo(111)", "rev-vdW-DF2": -0.25, "r²SCAN+rVV10": -0.23, "optB88-vdW": -0.41, "RPBE": 0.62}, {"member": "Mo(321)", "rev-vdW-DF2": -0.43, "r²SCAN+rVV10": -0.39, "optB88-vdW": -0.59, "RPBE": 0.28}, {"member": "Ni(111)", "rev-vdW-DF2": 1.13, "r²SCAN+rVV10": 1.02, "optB88-vdW": 0.95, "RPBE": 1.95}, {"member": "Pt(111)", "rev-vdW-DF2": 1.7, "r²SCAN+rVV10": 1.74, "optB88-vdW": 1.59, "RPBE": 2.6}, {"member": "Rh(100)", "rev-vdW-DF2": 1.02, "r²SCAN+rVV10": 1.09, "optB88-vdW": 0.87, "RPBE": 1.84}, {"member": "Rh(111)", "rev-vdW-DF2": 1.13, "r²SCAN+rVV10": 1.17, "optB88-vdW": 0.98, "RPBE": 2.0}, {"member": "Rh(211)", "rev-vdW-DF2": 0.7, "r²SCAN+rVV10": 0.77, "optB88-vdW": 0.56, "RPBE": 1.43}, {"member": "Ru(0001)", "rev-vdW-DF2": 0.67, "r²SCAN+rVV10": 0.73, "optB88-vdW": 0.54, "RPBE": 1.57}, {"member": "Ru(10-11)", "rev-vdW-DF2": 0.52, "r²SCAN+rVV10": 0.61, "optB88-vdW": 0.37, "RPBE": 1.34}, {"member": "Ru(10-15)", "rev-vdW-DF2": 0.05, "r²SCAN+rVV10": 0.09, "optB88-vdW": -0.08, "RPBE": 0.8}, {"member": "W(110)", "rev-vdW-DF2": -0.2, "r²SCAN+rVV10": -0.21, "optB88-vdW": -0.29, "RPBE": 0.98}], "agreement": {"margin": 0.05, "all methods but RPBE": {"on_each_member's_sign": {"agree": 16, "disagree": 1}, "on_each_pair's_order": {"agree": 120, "disagree": 2, "too_close_to_tell": 14}}, "all methods": {"on_each_member's_sign": {"agree": 12, "disagree": 5}, "on_each_pair's_order": {"agree": 118, "disagree": 4, "too_close_to_tell": 14}}, "r²SCAN+rVV10 against rev-vdW-DF2": {"on_each_member's_sign": {"agree": 16, "disagree": 0, "too_close_to_tell": 1}, "on_each_pair's_order": {"agree": 121, "disagree": 2, "too_close_to_tell": 13}, "mean_difference": 0.0406, "mean_absolute_difference_as_percent_of_the_mean_size": 7.2, "mean_absolute_difference_in_changes_between_members_as_percent_of_their_mean_size": 7.6}, "optB88-vdW against rev-vdW-DF2": {"on_each_member's_sign": {"agree": 16, "disagree": 0, "too_close_to_tell": 1}, "on_each_pair's_order": {"agree": 126, "disagree": 0, "too_close_to_tell": 10}, "mean_difference": -0.136, "mean_absolute_difference_as_percent_of_the_mean_size": 18.0, "mean_absolute_difference_in_changes_between_members_as_percent_of_their_mean_size": 4.1}, "RPBE against rev-vdW-DF2": {"on_each_member's_sign": {"agree": 12, "disagree": 4, "too_close_to_tell": 1}, "on_each_pair's_order": {"agree": 125, "disagree": 2, "too_close_to_tell": 9}, "mean_difference": 0.865, "mean_absolute_difference_as_percent_of_the_mean_size": 114.6, "mean_absolute_difference_in_changes_between_members_as_percent_of_their_mean_size": 18.1}}}]}